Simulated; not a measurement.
{"formula": "Mn3B", "space_group": "Cmcm", "property": "surface energy and work function", "of": {"face": "(0 2 1)", "termination": "Mn, with MnB at 0.59 Å beneath it as cut"}, "method": {"name": "r²SCAN on a slab", "program": "dft", "known_error": "In our r²SCAN tests on four faces of Fe and Ni, work functions were 0.25 to 1.0 eV too low, and Fe's mean surface energy matched measurement; other magnets' are untested."}, "notes": ["The slab was started in the crystal's magnetic order, and no other was tried at the face.", "The surface stress is rough: in our test on one face of a metal, it went from 0.8 to 1.9 N/m with the mesh and the thickness.", "The moments are sizes, for each element's outermost atoms, however deep those lie. Each is within a sphere whose radius is about 0.4 of its atom's shortest bond, so a change in that bond at the face changes the value by that alone.", "The cut breaks 45.5 Mn–Mn (2.42 to 2.76 Å) and 24.8 Mn–B (2.15 to 2.37 Å) bonds per nm², for the two new faces together.", "The slab is bare and stoichiometric. A learned potential (PET-OMat) chose its cut and starting positions, from which r²SCAN relaxed it. A reconstruction may have been missed, and no other thickness was tried.", "The remaining notes are on the crystal's structure and ground state.", "r²SCAN can give a metal moments that are too large, or that the real one lacks, and can choose the wrong order."], "caution": "The crystal's structure or ground state is in some doubt; see the notes after the results.", "values": {"surface_energy_J_per_m2": 2.32, "work_function_eV": 4.1, "tensile_surface_stress_averaged_over_directions_N_per_m": 0.8, "outer_atoms_move_out_from_slab_middle_A": {"Mn": -0.04}, "moment_within_spheres_of_topmost_atoms_μB": {"Mn": 3.89}, "their_moment_within_spheres_in_the_crystal_μB": {"Mn": 2.94}}, "structure": {"cell": {"a": 2.998, "b": 8.318, "c": 6.904}, "sites": [["Mn", "4c", 0, 0.0691, 0.25], ["Mn", "8f", 0, 0.3597, 0.0588], ["B", "4c", 0, 0.7635, 0.25]], "relaxed_in": "r²SCAN", "starting_structure": "a calculated one from the Alexandria database", "slab": {"atoms": 48, "thickness_A": 10.7, "surface_cell": {"a": 6.0, "b": 8.2, "gamma": 100.6}}}, "ground_state": {"method": "r²SCAN", "program": "dft", "energy_above_hull_meV_per_atom": 18, "magnetic_order": "antiferromagnetic"}, "notes_on_the_results": {"notes": ["Another cut of this face gives 2.22 J/m².", "The remaining notes are on the crystal's structure and ground state.", "In its magnetic order, a distortion shifts atoms by up to 0.08 Å, which is averaged out in the structure that is given."]}, "run_times": {"this_property": ["The learned potential PET-OMat, first guess at the structure, which DFT may not use (16 atoms): 15 s on 4 vCPUs (AMD EPYC).", "The learned potential PET-OMat, screening and relaxations of candidate slabs, 4 runs: from 8 s (at most 116 atoms) to 3.6 min (at most 96 atoms, 12 faces) on 16 vCPUs, summing to 5.9 min.", "r²SCAN relaxation in a fixed cell, 4 runs (spin-polarised, cell with vacuum): from 66 s (48 atoms, 42 k-points, 6 steps) to 1.7 min (48 atoms, 35 k-points, 7 steps) on 16 vCPUs (AMD EPYC), summing to 6.0 min.", "r²SCAN single point, 7 runs (spin-polarised): from 35 s (16 atoms, 1,280 k-points) to 4.1 min (16 atoms, 1,330 k-points) on 16 vCPUs, summing to 11 min.", "Together these used 6.0 vCPU-hours.", "These runs were for 4 cuts of its faces together."]}}